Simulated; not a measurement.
{"formula": "Sr3VBr8", "space_group": "C222", "property": "magnetic ground state among collinear orders", "method": {"name": "r²SCAN+U+rVV10 (U = 1 eV on V)", "program": "dft", "known_error": "On oxides and halides with a U in our tests, it told rightly whether a magnet has a net moment or is an antiferromagnet in 158 of 184, missed measured ordered moments by 0.3 μB on average, and gave an order to 10 of 11 that really have none. Its competing phases and elements may have used any of our builds. Put on one zero, their energies agreed within 0.13 meV per atom in nine of ten, but about one magnetic run in fifty ended in another state."}, "notes": ["The moments are spins alone, and a site's is that within a sphere whose radius is about 0.4 of its atom's shortest bond.", "In our tests on five chlorides and bromides, the gap in r²SCAN with a U was up to 1.5 eV too narrow."], "caution": "Some of these results are doubtful; see the notes after them.", "structure": {"cell": {"a": 8.471, "b": 12.27, "c": 8.454}, "sites": [["Sr", "2a", 0, 0, 0], ["Sr", "4k", 0.25, 0.25, 0.7429], ["V", "2d", 0, 0, 0.5], ["Br", "4g", 0, 0.2469, 0], ["Br", "4h", 0, 0.2172, 0.5], ["Br", "8l", 0.2288, 0.0024, 0.7229]], "relaxed_in": "r²SCAN+U+rVV10 (U = 1 eV on V)", "starting_structure": "a calculated one from the Alexandria database"}, "values": {"magnetic_order": "ferromagnetic", "kind_of_order_is_decided_in_this_method": false, "net_moment_μB_per_formula_unit": 3.0, "magnetisation_T": 0.08, "site_moments_μB": {"V": 2.6}, "list_of_orders": [{"order": "spins opposed in half of the V–V pairs at 7.45 Å and all at 8.45 Å", "energy_meV_per_magnetic_atom": -0.1}, {"order": "spins opposed in none of the V–V pairs at 7.45 Å and all at 8.45 Å", "energy_meV_per_magnetic_atom": -0.1}, {"order": "spins opposed in all of the V–V pairs at 7.45 Å and all at 8.45 Å", "energy_meV_per_magnetic_atom": -0.1}, {"order": "spins opposed in half of the V–V pairs at 7.45 Å and none at 8.45 Å", "energy_meV_per_magnetic_atom": 0.0}, {"order": "parallel spins", "energy_meV_per_magnetic_atom": 0}]}, "ground_state": {"method": "r²SCAN+U+rVV10", "program": "dft", "energy_above_hull_meV_per_atom": 90}, "notes_on_the_results": {"notes": ["By their coarse meshes of k-points, the list's energies can be several meV off.", "The magnetic order is undecided, since the lowest states are too close to rank with confidence. One of them has opposed spins and no net moment, and the values are for another. The spins lie 7.5 Å or more apart and hardly couple, so they would be paramagnetic at all but the lowest temperatures.", "No state is clearly lower than this one, of those found from seven collinear starts. The list's distances and energies, per V, are from rougher runs with fewer k-points, on the structure relaxed from parallel spins. With the full k-points, and relaxed only where that promised a gain, the best other state lies 0.1 meV per V lower. That is so slight that parallel spins are shown by convention. The gap depends on the order: in r²SCAN+U+rVV10 and on the same k-points, another state, with opposed spins and no net moment, has a gap that is 0.15 eV wider. The list leaves out further states, from 0.0 up."]}}